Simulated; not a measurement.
{"formula": "AgAuTe4", "space_group": "P2/c", "property": "the elastic constants, and the bulk, shear and Young's moduli, in a hybrid", "method": {"name": "small strains in a hybrid, starting from the crystal as relaxed in r²SCAN0", "program": "dft", "run_in": "r²SCAN0", "as_run": ["The DFT code strained the relaxed crystal in r²SCAN0. Its stresses aren't corrected for its coarse k-mesh, since r²SCAN's gap is so narrow that a strain may close it."], "by_quantity": ["bulk modulus: r²SCAN0, Hill's mean"], "in_general": "The crystal is strained slightly along each independent direction, in the hybrid that relaxed it and its own magnetic order. Each cell's atoms are relaxed on a coarse k-mesh, and r²SCAN's change of stress on a fine one corrects for that, except in a magnetic or correlated insulator, or where a strain nearly closes r²SCAN's gap. The moduli are Hill's means at 0 K. The DFT code relaxes the crystal and each strained cell's atoms, and gives the stresses. Our own scripts combine them and fit the constants."}, "caution": "Some of these results are doubtful; see the notes after them.", "values": {"bulk_modulus_in_GPa": 32, "shear_modulus_in_GPa": 18, "Young's_modulus_in_GPa": 47}, "structure": {"cell": {"a": 9, "b": 4.696, "c": 10.133, "beta": 123.74}, "sites": [["Ag", "2e", 0, 0.0465, 0.25], ["Au", "2b", 0.5, 0.5, 0], ["Te", "4g", 0.2111, 0.46, 0.2059], ["Te", "4g", 0.3055, 0.1237, 0.0411]], "relaxed_in": "r²SCAN0", "starting_structure": "a measured one from the Crystallography Open Database"}, "notes_on_the_results": {"notes": ["The DFT code strained the relaxed crystal in r²SCAN0. Its stresses aren't corrected for its coarse k-mesh, since r²SCAN's gap is so narrow that a strain may close it.", "Elastic constants in GPa (atoms relaxed under strains of about 1%, x along a and y in the plane of a and b): C₁₁ = 62.2, C₁₂ = 24.1, C₁₃ = 22.5, C₂₂ = 35.1, C₂₃ = 19.7, C₃₃ = 78.9, C₄₄ = 14.9, C₅₅ = 25.7, C₆₆ = 23.6, C₁₅ = −3.6, C₂₅ = −4.6, C₃₅ = 5.2, C₄₆ = −4.7.", "A polycrystal, by Hill's mean: bulk modulus 32.3 GPa, shear modulus 18.5 GPa, Young's modulus 46.6 GPa, Poisson's ratio 0.26."]}, "run_times": {"this_calculation": ["r²SCAN0 relaxation in a fixed cell for the elastic constants, 5 runs (12 atoms, 45 k-points): from 51 s (4 steps) to 2.2 min (5 steps) on 16 vCPUs, summing to 7.8 min.", "r²SCAN0 relaxation in a fixed cell for the elastic constants, 4 runs (12 atoms, 45 k-points): from 64 s (5 steps) to 1.8 min (7 steps) on 32 vCPUs (Intel Xeon), summing to 5.0 min.", "Together these used 4.8 vCPU-hours."]}}